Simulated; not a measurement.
{"formula": "Cs2PdCl4", "space_group": "P4/mmm", "property": "large polarons", "method": {"name": "r²SCAN+rVV10, by Fröhlich's model and Feynman's solution of it, from the band masses, the Born charges and the vibrations at Γ, with the response to a field in r²SCAN", "program": "dft", "known_error": "In our tests on six simple semiconductors and halides, the electrons' coupling lay within 20% of the value that follows from measurements in five (listed by Devreese, arXiv:cond-mat/0004497) and was half of it in CuCl (whose measured phonon we took from memory), and holes, edges of d or f bands and compounds of Pb, Bi or Po weren't tested."}, "notes": ["Masses are in electron masses, at the polar phonons' energy from each band edge, and α is the Fröhlich coupling. The model leaves out short-range forces, which can trap a carrier whatever its α.", "The remaining notes are on the crystal's structure and ground state.", "In our tests on compounds of Rh, Ir, Pd, Pt or Au with oxygen or a halogen, the gap in r²SCAN+rVV10 was typically 30 to 50% narrower than HSE06's, which may itself be too wide."], "structure": {"cell": {"a": 7.395, "c": 4.604}, "sites": [["Cs", "2e", 0, 0.5, 0.5], ["Pd", "1a", 0, 0, 0], ["Cl", "4j", 0.2218, 0.2218, 0]], "relaxed_in": "r²SCAN+rVV10", "starting_structure": "a measured one from the Crystallography Open Database"}, "values": {"electron_frohlich_coupling": 6.55, "electron_polaron_binding_meV": null, "electron_polaron_mass_m_e": null, "hole_frohlich_coupling": null, "hole_polaron_binding_meV": null, "hole_polaron_mass_m_e": null, "mean_longitudinal_polar_phonon_meV": 14}, "ground_state": {"method": "r²SCAN+rVV10", "program": "dft", "energy_above_hull_meV_per_atom": 8, "magnetic_order": "none"}, "notes_on_the_results": {"notes": ["ε∞ is 2.61 and ε₀ is 4.36, and 1/ε∞ − 1/ε₀, as a mean over directions, is 0.154. The longitudinal polar modes that screen most lie between 11 and 40 meV. One mean stands for them only roughly.", "Electrons, at M: the conductivity mass is 1.4, and α uses ⟨√m⟩² = 1.8. Summed over the polar modes, α is 6.55, and with a mean phonon of 15 meV the length √(ħ/2mω) is 12.0 Å. The polaron is bound by 109 meV, and its mass is 69. With the band's anisotropy, the coupling is taken to add to the polaron's mass as α = 8.59 would in a round band. By direction and band, the masses run from about 0.96 to 15 or more, so one mass stands for them only roughly. The polaron's binding and mass count as no value, since so strongly coupled a carrier may well trap itself and hop, which a large polaron's model doesn't describe. At 0.68 Å⁻¹ from this edge the band is still within 0.04 eV of it, where even the heaviest fitted mass would put it 0.12 eV away. So the band is flatter along that way than the model takes it to be, or has another valley there, and these carriers' values are rough.", "Holes, at M: the conductivity mass is 5.3, and α uses ⟨√m⟩² = 5.6, over 2 bands. Summed over the polar modes, α is 11.43, and with a mean phonon of 14 meV the length √(ħ/2mω) is 6.9 Å. The polaron is bound by 240 meV, and its mass is 1700. The bands' mixing, which is left out, would make the polaron heavier. The polaron's binding and mass are unsure, since so strongly coupled a carrier may well trap itself and hop, which a large polaron's model doesn't describe. None of these numbers for the holes counts as a value, since in r²SCAN+rVV10 another valley at Z, or a flat stretch of the band, lies within 0.05 eV of their edge, and the model leaves that out.", "The remaining notes are on the crystal's structure and ground state.", "The crystal's relaxation began in space group Cmcm with 14 atoms in the primitive cell, and ended within 0.03 Å of the higher symmetry of space group P4/mmm."]}, "run_times": {"this_property": ["r²SCAN+rVV10 finite-difference Γ-point phonons with their ground state (7 atoms, 54 k-points): 16 s on 16 vCPUs (Intel Xeon).", "r²SCAN DFPT permittivity and Born charges with their ground state (7 atoms, 54 k-points, further k-points of its own for the field's response): 10 s on 4 vCPUs (AMD EPYC).", "r²SCAN+rVV10 single point with band energies, 4 runs (7 atoms, 45 k-points): from 8 s to 14 s (both of those: bands at 6 k-points) on 4 vCPUs (Intel Xeon), summing to 45 s.", "Together these used 7.9 vCPU-minutes."]}}